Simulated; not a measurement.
{"series": "Binding of L, with a charge of −2, to give Ba(II) with 1 × L, at a net charge of 0", "what_changes": "the ligand L", "about": "These values are gathered from the members' own records, and the series may have further members that aren't given here. A pair of members is compared in the methods that have both. The methods disagree on it if two put it in opposite orders, each by more than any stated margin, and it's otherwise too close to tell if one is within that margin. Signs are counted likewise. A percentage is null where the mean size is within the margin. Agreement between methods doesn't show that they're right.", "quantities": [{"quantity": "log₁₀ K of binding, with 12 outer waters", "methods_and_checks": ["Single points in def2-TZVPD and SMD water, with any CCSD(T) in a local approximation (DLPNO) and near its basis limit, on B3LYP-D4's structures and vibrations of the lowest forms that a learned potential proposed, at 25 °C. Any CCSD(T) has ωB97M-V's outer waters. All methods share their arrangements, which scatter by about 6 kJ/mol a solute, so small differences between members may be chance. Against 553 binding constants that were measured, or follow from measured constants, ωB97M-V's values with 12 outer waters were 2.5 powers of ten off on average (50% of their mean size), with a mean error of +1.8. The other methods' average misses were: PBE0-D3(BJ) 3.3, r²SCAN-D4 2.9, CCSD(T) 2.5 (on 131). Between like-charged cases that differ only in the ion or the ligand, the 2741 changes were off by 67% of their measured mean size, and 92% of the 1754 of a power of ten or more had the right sign. Within one oxidation state, the 2708 changes were off by 67% of their measured mean size, and 92% of the 1736 of a power of ten or more had the right sign. The check of ωB97M-V, whose marks were 2 powers of ten, 50% and 85%, was missed."]}, {"quantity": "log₁₀ K of binding, with no outer waters", "methods_and_checks": ["Single points in def2-TZVPD and SMD water, with any CCSD(T) in a local approximation (DLPNO) and near its basis limit, on B3LYP-D4's structures and vibrations of the lowest forms that a learned potential proposed, at 25 °C. Each species' form was chosen by ωB97M-V, allowing for outer waters, and so needn't be its lowest without them, or in another method. Against 553 binding constants that were measured, or follow from measured constants, ωB97M-V's values with no outer waters were 9.3 powers of ten off on average (185% of their mean size), with a mean error of +9.3. The other methods' average misses were: PBE0-D3(BJ) 10.0, r²SCAN-D4 10.1, LC-ωPBE-D3(BJ) 10.4, CCSD(T) 9.1 (on 188). Between like-charged cases that differ only in the ion or the ligand, the 2741 changes were off by 121% of their measured mean size, and 93% of the 1754 of a power of ten or more had the right sign. Within one oxidation state, the 2708 changes were off by 120% of their measured mean size, and 93% of the 1736 of a power of ten or more had the right sign. The check of ωB97M-V, whose marks were 2 powers of ten, 50% and 85%, was missed."], "members": [{"member": "1-hydroxyethane-1,1-diphosphonate, as C₂H₆O₇P₂²⁻", "note": "[Ba(H₂O)₉]²⁺ + C₂H₆O₇P₂²⁻ ⇌ [Ba(C₂H₆O₇P₂)(H₂O)₇] + 2 H₂O.", "ωB97M-V": 8.5, "PBE0-D3(BJ)": 9.7, "r²SCAN-D4": 8.9, "LC-ωPBE-D3(BJ)": 9.3}, {"member": "L-tartrate, as C₄H₄O₆²⁻", "note": "[Ba(H₂O)₉]²⁺ + C₄H₄O₆²⁻ ⇌ [Ba(C₄H₄O₆)(H₂O)₆] + 3 H₂O.", "ωB97M-V": 4.8, "PBE0-D3(BJ)": 4.9, "r²SCAN-D4": 4.3, "LC-ωPBE-D3(BJ)": 5.2}, {"member": "catecholate, as C₆H₄O₂²⁻", "note": "[Ba(H₂O)₉]²⁺ + C₆H₄O₂²⁻ ⇌ [Ba(C₆H₄O₂)(H₂O)₆] + 3 H₂O.", "ωB97M-V": 11.9, "PBE0-D3(BJ)": 12.9, "r²SCAN-D4": 12.3, "LC-ωPBE-D3(BJ)": 12.7}, {"member": "malonate, as C₃H₂O₄²⁻", "note": "[Ba(H₂O)₉]²⁺ + C₃H₂O₄²⁻ ⇌ [Ba(C₃H₂O₄)(H₂O)₈] + H₂O.", "ωB97M-V": 3.9, "PBE0-D3(BJ)": 4.9, "r²SCAN-D4": 5.2, "LC-ωPBE-D3(BJ)": 3.4}, {"member": "oxalate, as C₂O₄²⁻", "note": "[Ba(H₂O)₉]²⁺ + C₂O₄²⁻ ⇌ [Ba(C₂O₄)(H₂O)₈] + H₂O.", "ωB97M-V": 3.9, "PBE0-D3(BJ)": 4.3, "r²SCAN-D4": 5.0, "LC-ωPBE-D3(BJ)": 3.1}, {"member": "phosphate, as HPO₄²⁻", "note": "[Ba(H₂O)₉]²⁺ + HPO₄²⁻ ⇌ [Ba(HPO₄)(H₂O)₇] + 2 H₂O.", "ωB97M-V": 8.1, "PBE0-D3(BJ)": 9.7, "LC-ωPBE-D3(BJ)": 8.6}]}, {"quantity": "the product's shortest bond from the centre to that ligand, in Å", "methods_and_checks": ["B3LYP-D4 in C-PCM water, with no outer waters. Each species' form was chosen by ωB97M-V, allowing for outer waters, and so needn't be its lowest without them, or in another method."], "members": [{"member": "1-hydroxyethane-1,1-diphosphonate, as C₂H₆O₇P₂²⁻", "note": "In [Ba(C₂H₆O₇P₂)(H₂O)₇].", "B3LYP-D4": 2.699}, {"member": "L-tartrate, as C₄H₄O₆²⁻", "note": "In [Ba(C₄H₄O₆)(H₂O)₆].", "B3LYP-D4": 2.77}, {"member": "catecholate, as C₆H₄O₂²⁻", "note": "In [Ba(C₆H₄O₂)(H₂O)₆].", "B3LYP-D4": 2.701}, {"member": "malonate, as C₃H₂O₄²⁻", "note": "In [Ba(C₃H₂O₄)(H₂O)₈].", "B3LYP-D4": 2.729}, {"member": "oxalate, as C₂O₄²⁻", "note": "In [Ba(C₂O₄)(H₂O)₈].", "B3LYP-D4": 2.793}, {"member": "phosphate, as HPO₄²⁻", "note": "In [Ba(HPO₄)(H₂O)₇].", "B3LYP-D4": 2.685}]}]}